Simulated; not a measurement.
{"formula": "CsN3O4", "space_group": "Pca2_1", "property": "Bader charges", "method": {"name": "r²SCAN, with Bader's analysis of the density", "program": "our DFT code", "known_error": "In our tests on over 100 crystals, our DFT code's and VASP's mean charges of an element differed by 0.01 e in the median, and by about 0.3 e at most, in perchlorates, where our DFT code's match a calculation with all the electrons."}, "notes": ["Sites are numbered by element in the order of the structure's list, and are given only where an element's atoms differ by 0.05 e or more.", "A Bader charge is not an oxidation state: in a salt it's usually smaller, and in an alloy it also counts how the atoms share the space.", "Our own script averages the atoms' charges, and gives any maximum of the density on a bond between two like atoms of a non-metal or metalloid to those atoms.", "The remaining notes are on the crystal's structure and ground state.", "The gap in r²SCAN is typically 20 to 30% too narrow, by our tests."], "values": {"mean_charges_e": {"Cs": 0.93, "N": 0.4, "O": -0.53}, "charges_of_unlike_sites_e": {"N1": -0.17, "N2": 0.67, "N3": 0.68, "N4": 0.66, "N5": 0.67, "N6": -0.14}, "mean_basin_volumes_Å3": {"Cs": 36.2, "N": 8.8, "O": 16.5}}, "structure": {"cell": {"a": 14.88, "b": 7.783, "c": 9.088}, "sites": [["Cs", "4a", 0.0396, 0.0737, 0], ["Cs", "4a", 0.1555, 0.4274, 0.4021], ["N", "4a", 0.0616, 0.6581, 0.9045], ["N", "4a", 0.089, 0.5894, 0.774], ["N", "4a", 0.1089, 0.604, 0.0256], ["N", "4a", 0.1993, 0.0715, 0.6844], ["N", "4a", 0.199, 0.9392, 0.3413], ["N", "4a", 0.2138, 0.9566, 0.7959], ["O", "4a", 0.0327, 0.609, 0.6741], ["O", "4a", 0.1022, 0.7022, 0.1317], ["O", "4a", 0.1184, 0.1093, 0.671], ["O", "4a", 0.1377, 0.0394, 0.309], ["O", "4a", 0.1475, 0.4643, 0.0322], ["O", "4a", 0.1631, 0.525, 0.7527], ["O", "4a", 0.1883, 0.8188, 0.4278], ["O", "4a", 0.2428, 0.1269, 0.1005]], "relaxed_in": "r²SCAN", "starting_structure": "a measured one from the Crystallography Open Database"}, "ground_state": {"method": "r²SCAN", "program": "our DFT code", "energy_above_hull_meV_per_atom": 248, "magnetic_order": "none"}, "notes_on_the_results": {"notes": ["The basins leave out 2% of the cell, where the density is under 0.001 electrons per bohr³."]}, "run_times": {"this_property": ["Our DFT code, r²SCAN single point with Bader charges (64 atoms, 48 k-points): 65 s on 16 vCPUs (AMD EPYC)."]}}